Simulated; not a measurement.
{"series": "Exchange of hydroxide, oxide or water for C₆H₆O₂, to give Ti(IV) with 2 × catecholate, at a net charge of q", "what_changes": "the net charge q, by protons", "about": "These values are gathered from the members' own records, and the series may have further members that aren't given here. A pair of members is compared in the methods that have both. The methods disagree on it if two put it in opposite orders, each by more than any stated margin, and it's otherwise too close to tell if one is within that margin. Signs are counted likewise. A percentage is null where the mean size is within the margin. Agreement between methods doesn't show that they're right.", "quantities": [{"quantity": "log₁₀ K of exchange, with 12 outer waters", "methods_and_checks": ["Single points in def2-TZVPD and SMD water, with any CCSD(T) in a local approximation (DLPNO) and near its basis limit, on B3LYP-D4's structures and vibrations of the lowest forms that a learned potential proposed, at 25 °C. Any CCSD(T) has ωB97M-V's outer waters. All methods share their arrangements, which scatter by about 6 kJ/mol a solute, so small differences between members may be chance. We found too few measured constants of this sort to check it. As a rough guide, this is the check of our binding constants. Against 553 binding constants that were measured, or follow from measured constants, ωB97M-V's values with 12 outer waters were 2.5 powers of ten off on average (50% of their mean size), with a mean error of +1.8."], "members": [{"member": "q = 0", "note": "[Ti(C₆H₄O₂)(OH)₂(H₂O)₂] + C₆H₆O₂ ⇌ [Ti(C₆H₄O₂)₂(H₂O)₂] + 2 H₂O.", "ωB97M-V": 5.2, "PBE0-D3(BJ)": 7.4, "r²SCAN-D4": 6.9}, {"member": "q = −2", "note": "[TiO(C₆H₄O₂)(OH)₂]²⁻ + C₆H₆O₂ ⇌ [Ti(C₆H₄O₂)₂(OH)₂]²⁻ + H₂O.", "ωB97M-V": 10.8, "PBE0-D3(BJ)": 10.6, "r²SCAN-D4": 11.5}], "agreement": {"margin": 0.5, "all methods": {"on_each_member's_sign": {"agree": 2, "disagree": 0}, "on_each_pair's_order": {"agree": 1, "disagree": 0}}, "PBE0-D3(BJ) against ωB97M-V": {"on_each_member's_sign": {"agree": 2, "disagree": 0}, "on_each_pair's_order": {"agree": 1, "disagree": 0}, "mean_difference": 1.0, "mean_absolute_difference_as_percent_of_the_mean_size": 15.0, "mean_absolute_difference_in_changes_between_members_as_percent_of_their_mean_size": 42.9}, "r²SCAN-D4 against ωB97M-V": {"on_each_member's_sign": {"agree": 2, "disagree": 0}, "on_each_pair's_order": {"agree": 1, "disagree": 0}, "mean_difference": 1.2, "mean_absolute_difference_as_percent_of_the_mean_size": 15.0, "mean_absolute_difference_in_changes_between_members_as_percent_of_their_mean_size": 17.9}}}, {"quantity": "log₁₀ K of exchange, with no outer waters", "methods_and_checks": ["Single points in def2-TZVPD and SMD water, with any CCSD(T) in a local approximation (DLPNO) and near its basis limit, on B3LYP-D4's structures and vibrations of the lowest forms that a learned potential proposed, at 25 °C. Each species' form was chosen by ωB97M-V, allowing for outer waters, and so needn't be its lowest without them, or in another method. We found too few measured constants of this sort to check it. As a rough guide, this is the check of our binding constants. Against 553 binding constants that were measured, or follow from measured constants, ωB97M-V's values with no outer waters were 9.3 powers of ten off on average (185% of their mean size), with a mean error of +9.3."], "members": [{"member": "q = 0", "note": "[Ti(C₆H₄O₂)(OH)₂(H₂O)₂] + C₆H₆O₂ ⇌ [Ti(C₆H₄O₂)₂(H₂O)₂] + 2 H₂O.", "ωB97M-V": 1.6, "PBE0-D3(BJ)": 2.9, "r²SCAN-D4": 3.0, "LC-ωPBE-D3(BJ)": 2.1}, {"member": "q = −2", "note": "[TiO(C₆H₄O₂)(OH)₂]²⁻ + C₆H₆O₂ ⇌ [Ti(C₆H₄O₂)₂(OH)₂]²⁻ + H₂O.", "ωB97M-V": 9.2, "PBE0-D3(BJ)": 9.8, "r²SCAN-D4": 11.7, "LC-ωPBE-D3(BJ)": 8.3}], "agreement": {"margin": 0.5, "all methods": {"on_each_member's_sign": {"agree": 2, "disagree": 0}, "on_each_pair's_order": {"agree": 1, "disagree": 0}}, "PBE0-D3(BJ) against ωB97M-V": {"on_each_member's_sign": {"agree": 2, "disagree": 0}, "on_each_pair's_order": {"agree": 1, "disagree": 0}, "mean_difference": 0.95, "mean_absolute_difference_as_percent_of_the_mean_size": 17.6, "mean_absolute_difference_in_changes_between_members_as_percent_of_their_mean_size": 9.2}, "r²SCAN-D4 against ωB97M-V": {"on_each_member's_sign": {"agree": 2, "disagree": 0}, "on_each_pair's_order": {"agree": 1, "disagree": 0}, "mean_difference": 1.95, "mean_absolute_difference_as_percent_of_the_mean_size": 36.1, "mean_absolute_difference_in_changes_between_members_as_percent_of_their_mean_size": 14.5}, "LC-ωPBE-D3(BJ) against ωB97M-V": {"on_each_member's_sign": {"agree": 2, "disagree": 0}, "on_each_pair's_order": {"agree": 1, "disagree": 0}, "mean_difference": -0.2, "mean_absolute_difference_as_percent_of_the_mean_size": 13.0, "mean_absolute_difference_in_changes_between_members_as_percent_of_their_mean_size": 18.4}}}, {"quantity": "the product's shortest bond from the centre to that ligand, in Å", "methods_and_checks": ["B3LYP-D4 in C-PCM water, with no outer waters. Each species' form was chosen by ωB97M-V, allowing for outer waters, and so needn't be its lowest without them, or in another method."], "members": [{"member": "q = 0", "note": "In [Ti(C₆H₄O₂)₂(H₂O)₂].", "B3LYP-D4": 1.893}, {"member": "q = −2", "note": "In [Ti(C₆H₄O₂)₂(OH)₂]²⁻.", "B3LYP-D4": 1.986}]}]}